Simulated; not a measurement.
{"formula": "Zr2Se", "space_group": "C2/m", "property": "optical response and colour of a metal", "method": {"name": "r²SCAN", "program": "dft", "known_error": "In our tests on 21 metals, its reflectance near 633 nm missed the measured one by 4 percentage points in the median, but by 19 to 28 in copper, TiN and AuAl₂, and in an earlier test by 38 in VN."}, "notes": ["The spectrum is that of independent particles, without local fields or spin–orbit coupling. The free electrons' damping isn't calculated, but taken as 0.1 eV. The transitions between bands are smeared by 0.1 eV, and their lifetimes, which would smooth peaks and dips, are left out.", "A reflectance is a flat surface's at normal incidence, and the colour is that of its mirror reflection in daylight. They and ε are means over polarisations. The film is free-standing and has that mean ε, and the sunlight is AM1.5G. The sphere is far smaller than the wavelength, and a value for a range is a mean over photon energy.", "The lowest plasmon is taken as the first energy at which ε₁ rises through zero with an ε₂ under 2, or under 5 if that zero is sharp. The strongest peak of energy loss can lie far higher. Over 8 eV ε₁ often grazes zero, so the plasmon can be many eV wide, and another zero could have counted. Its energy hasn't been tested against measurement."], "structure": {"cell": {"a": 15.206, "b": 3.644, "c": 9.901, "beta": 90.45}, "sites": [["Zr", "4i", 0.0857, 0, 0.0813], ["Zr", "4i", 0.2174, 0, 0.3754], ["Zr", "4i", 0.2525, 0, 0.8778], ["Zr", "4i", 0.4106, 0, 0.1779], ["Se", "4i", 0.1453, 0, 0.6305], ["Se", "4i", 0.4123, 0, 0.7094]], "relaxed_in": "r²SCAN", "starting_structure": "a calculated one from the Alexandria database"}, "values": {"unscreened_plasma_energy_of_free_electrons_eV": 2.02, "least_unscreened_plasma_energy_over_polarisations_eV": 1.49, "polarisation_of_plasmon_and_onset": "in the direction in which the crystal conducts best", "lowest_plasmon_eV": 18.24, "interband_onset_eV": null, "reflectance_percent": {"450 nm": 40, "550 nm": 46, "633 nm": 50, "650 nm": 51}, "permittivity_at_633_nm": {"ε1": -0.08, "ε2": 16}, "interband_ε2": {"0.5 eV": 52, "0.75 eV": 29, "1 eV": 27, "1.25 eV": 22, "1.5 eV": 18, "2 eV": 15, "3 eV": 9.5, "5 eV": 8.7}, "plasmonic_quality_−ε1/ε2_at_633_nm": 0.01, "colour_CIELAB": {"L*": 73, "a*": 2, "b*": 6, "C*": 7}, "sunlight_absorbed_by_an_opaque_piece_percent": 50, "daylight_through_a_10_nm_film_percent": 33, "width_of_hyperbolic_range_eV": 0.0, "absorption_of_a_small_sphere_in_water_um2_per_um3": {"400 to 700 nm": 19, "700 to 1350 nm": 6.3}, "mean_interband_ε2_from_800_to_2500_nm": 27}, "ground_state": {"method": "r²SCAN", "program": "dft", "energy_above_hull_meV_per_atom": 95, "magnetic_order": "none"}, "notes_on_the_results": {"notes": ["The free electrons' plasma energy is 2.02 eV (2.6 along b, 1.8 at 12° from c and 1.5 at 13° from a). The plasmon is given for light polarised in the direction in which the crystal conducts best. That polarisation's ε₁ first rises through zero at 2.06 eV, but with an ε₂ of 12 that is too damped to count as a plasmon. The lowest zero that is sharp, or has little loss, is the plasmon at 18.24 eV.", "For light polarised in the direction in which the crystal conducts best, the ε₂ of the transitions between bands is already over 1 at 0.3 eV, the lowest energy that is looked at, so no onset is given. A clear window, in which it stays under 1 just above the plasmon, is looked for only where the plasmon lies under 5 eV.", "At 633 nm, by axis, ε is −2.2 + 18i at 16° from a, −1.2 + 13i along b and 3.1 + 17i at 16° from c. Depending on the polarisation, the reflectance runs from 48 to 55%, a contrast of 7 points.", "The absorption of a small sphere of it in water has no strong, clear peak between 0.5 and 5 eV, but rises to 51 μm² per μm³ by 5 eV. The sphere's plasmon needs ε₁ near −3.5 and a small ε₂.", "From 0.47 eV to 2.39 eV, ε₁ is negative for one polarisation and positive for another, and that is the widest of several such stretches. But to count as hyperbolic it has to be larger in size than ε₂ in both, and no such range is 0.05 eV wide. Within that stretch it comes nearest at 0.72 eV, where ε is −14 + 35i along b and 10 + 26i along a.", "The remaining notes are on the crystal's structure and ground state.", "The crystal lies 95 meV per atom above another structure of this formula, a measured one (COD 2107069) in space group Pnnm."]}, "run_times": {"this_property": ["r²SCAN single point with independent-particle optics (12 atoms, 240 k-points, 198 bands, k·p interpolation between the k-points): 56 s on 16 vCPUs (AMD EPYC)."]}}